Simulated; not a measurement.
{"reaction": "[Co(H₂O)₆]²⁺ + C₄H₄O₆²⁻ ⇌ [Co(C₄H₄O₆)(H₂O)₃] + 3 H₂O", "what": "Binding of C₄H₄O₆²⁻, to give Co(II) with 1 × L-tartrate, at a net charge of 0", "ligand": {"name": "L-tartrate", "as_a_neutral_molecule": "C₄H₆O₆", "SMILES_without_its_movable_protons,_and_with_its_donors_numbered": "[O-:2]C(=[O:3])[C@H]([O-:1])[C@@H]([O-:6])C([O-:4])=[O:5]"}, "about": "An equilibrium in water at 25 °C and infinite dilution, of the sort that decides what wet etches, cleans and polishes dissolve and keep in solution. A complex here has one central atom, and is given in its lowest form found, with whatever number of bound waters that has. Ions and ligands are crossed to fill series, so many of these species would really precipitate, polymerise or react further, or form too slowly to be seen, and none of that is considered.", "series": ["Binding of C₄H₄O₆²⁻, to give M(II) with 1 × L-tartrate, at a net charge of 0", "Binding of L, with a charge of −2, to give Co(II) with 1 × L, at a net charge of 0", "Binding of C₄H₄O₆²⁻, to give Co(II) with n × L-tartrate, at a net charge of +2 − 2n"], "method": {"solvent": "There are two models of the water, both inside a continuum. The fuller one gives each solute 12 explicit outer waters, beyond any that are bound to its centre. The other has no outer waters. The continuum has no hydrogen bonds, and hydrates small or highly charged ions too weakly, so without outer waters a reaction that neutralises charge is often too favourable by many powers of ten.", "structures": "The learned potential OrbMol-v2, with a cheap continuum and corrections from DFT, searched the number of bound waters, the donors, the protons' places, the shape and the conformation. The lowest forms were then relaxed in B3LYP-D4 by PySCF, in C-PCM water with SMD's radii, with def2-SVP on H to F, def2-TZVP on heavier atoms (less the main groups' f functions), and diffuse functions on N, chalcogens and halogens. They were ranked by their free energy in ωB97M-V, the main method, less 8 kJ/mol for each bound water, which is our estimate of its gain from outer waters. The lowest was given outer waters, as were any close second and any likely form with one or two more bound waters, which may last only among outer ones. The lowest of those was then taken, by that method and the potential's vibrations, or by DFT's own where those were in doubt. It's used in every method. The model with no outer waters uses the form from which that cluster was begun, which needn't be its own lowest. Except under its clusters, a species is described below as it is with no outer waters.", "outer_waters": "The learned potential searched about 250 arrangements of the outer waters on that form, and B3LYP-D4 relaxed the whole of the likeliest cluster in which the solute keeps its protons and ligands. Its vibrations are from one-sided differences of DFT's forces, less the potential's estimate of their anharmonic error. A solute X has the chemical potential of X(H₂O)₁₂, less that of (H₂O)₁₂ at a twelfth of the liquid's concentration. One minimum so stands for the liquid's many arrangements. Bound waters may come off as it relaxes, which leaves more than 12 outer ones, and those further ones are subtracted at water's own chemical potential. The solute's conformation isn't searched again among the waters, so it may keep an inner hydrogen bond that they would really open. A free ligand, or an ion with only water's ligands, usually has the mean of two or three independent searches. Any CCSD(T) value with outer waters is ωB97M-V's, plus what CCSD(T) changes in the reaction without them, in which each proton is for this counted as H₃O⁺ less H₂O. There is none if a species has another form among the waters.", "free_energies": "All methods share the terms for nuclear motion: a rigid rotor with B3LYP-D4's unscaled harmonic vibrations, from differences of its forces, with Grimme's free-rotor entropy for modes under about 100 cm⁻¹. Small imaginary wavenumbers, which waters' nearly free turns often give, count as real. The terms include the spin's multiplicity and the symmetry number, which for a complex and its clusters is that of its donors on the nearest ideal polyhedron, halved if it's chiral and its ligand isn't. A linear complex has the whole molecule's, if that is larger. Other forms, conformers and orbital degeneracy aren't counted. Solutes are at 1 mol/L, and water is the pure liquid.", "energies": "Final energies are single points by PySCF, in the def2-TZVPD basis with density fitting, in SMD's continuum of water at 25 °C, with SMD18's radii for Br and I and at least 2 Å for each metal. Elements past Kr have def2's scalar-relativistic core potentials, and there is no other relativity, no spin–orbit coupling and no counterpoise correction. The second continuum is C-PCM, with 1.2 times the van der Waals radii (1.32 Å for H, and at least 2.4 Å for metals) and no surface tensions. The values in a vacuum are on the same structures. There most ions with two or more negative charges don't bind their last electrons, which only the basis holds in. Open shells are unrestricted. Several fillings of the centre's open shell were tried where its levels lie close.", "water": "With outer waters, a water molecule's chemical potential is the step from (H₂O)₁₂ to (H₂O)₁₃, by the means of about 16 searches of each. Without them, it's that of one molecule in the continuum, at 55.34 mol/L.", "properties": "Charges, spins and Wiberg's bond orders are of ωB97M-V's orbitals in SMD, in intrinsic atomic orbitals that are built on the free atoms' Hartree–Fock orbitals. The frontier levels are that calculation's too, where the lowest empty one is often a diffuse state, and the dipole is about the centre of mass.", "tests": "Of 464 species that were searched again with twice the starts, 13 came out over 14 kJ/mol lower with outer waters, which is 2.5 powers of ten in a constant, and 13 as much higher. The largest fall was 25 kJ/mol. Of 925 searches of outer waters on ions that had several, 1 ended over 25 kJ/mol above their middle one, or the lower of two. Such a stray is left out, but wouldn't be noticed in a complex with a ligand, which nearly always has only one. In 189 reactions with no outer waters, ωB97M-V/def2-QZVPPD was 2.9 kJ/mol from the main method on average (4.2% of their free energies' mean size). In 189 reactions with no outer waters, ωB97M-V by Psi4 was 0.9 kJ/mol from the main method on average (1.3% of their free energies' mean size).", "runs": "The runs below include those on rival forms, whose warnings needn't apply to the forms that are used."}, "results": [{"model": "with 12 outer waters", "equation": "[Co(H₂O)₆]²⁺ + C₄H₄O₆²⁻ ⇌ [Co(C₄H₄O₆)(H₂O)₃] + 3 H₂O", "known_error": "Against 553 binding constants that were measured, or follow from measured constants, ωB97M-V's values with 12 outer waters were 2.5 powers of ten off on average (50% of their mean size), with a mean error of +1.8. The other methods' average misses were: PBE0-D3(BJ) 3.3, r²SCAN-D4 2.9, CCSD(T) 2.5 (on 131). Between like-charged cases that differ only in the ion or the ligand, the 2741 changes were off by 67% of their measured mean size, and 92% of the 1754 of a power of ten or more had the right sign. Within one oxidation state, the 2708 changes were off by 67% of their measured mean size, and 92% of the 1736 of a power of ten or more had the right sign. The check of ωB97M-V, whose marks were 2 powers of ten, 50% and 85%, was missed. For the 80 with a ligand that we class, like this one, as binding by three or more donors, the mean error was +6.2, with a standard deviation of 4.0. For the 77 with this case's charges, the mean error was +2.1, with a standard deviation of 2.1. For the 52 with this ion, the mean error was +2.8, with a standard deviation of 2.4. For the 13 with this ligand, the mean error was +1.7, with a standard deviation of 2.1.", "scatter": "Independent searches of one solute's outer waters scatter by about 6 kJ/mol, which here is a standard deviation of about 1.3 in the value.", "log₁₀ K of binding": {"ωB97M-V": 5.5, "PBE0-D3(BJ)": 8.1, "r²SCAN-D4": 7.2}, "agreement": "The 3 methods agree in sign, and span 2.6, or 47% of ωB97M-V's value. They share the structures and the model of the water, whose errors aren't in that spread."}, {"model": "with no outer waters", "equation": "[Co(H₂O)₆]²⁺ + C₄H₄O₆²⁻ ⇌ [Co(C₄H₄O₆)(H₂O)₃] + 3 H₂O", "known_error": "Against 553 binding constants that were measured, or follow from measured constants, ωB97M-V's values with no outer waters were 9.3 powers of ten off on average (185% of their mean size), with a mean error of +9.3. The other methods' average misses were: PBE0-D3(BJ) 10.0, r²SCAN-D4 10.1, LC-ωPBE-D3(BJ) 10.4, CCSD(T) 9.1 (on 188). Between like-charged cases that differ only in the ion or the ligand, the 2741 changes were off by 121% of their measured mean size, and 93% of the 1754 of a power of ten or more had the right sign. Within one oxidation state, the 2708 changes were off by 120% of their measured mean size, and 93% of the 1736 of a power of ten or more had the right sign. The check of ωB97M-V, whose marks were 2 powers of ten, 50% and 85%, was missed. For the 80 with a ligand that we class, like this one, as binding by three or more donors, the mean error was +16.8, with a standard deviation of 9.9. For the 77 with this case's charges, the mean error was +10.2, with a standard deviation of 3.4. For the 52 with this ion, the mean error was +7.8, with a standard deviation of 5.1. For the 13 with this ligand, the mean error was +6.7, with a standard deviation of 3.4.", "log₁₀ K of binding": {"ωB97M-V": 10.4, "PBE0-D3(BJ)": 10.3, "r²SCAN-D4": 10.3, "LC-ωPBE-D3(BJ)": 11.2}, "agreement": "The 4 methods agree in sign, and span 0.9, or 9% of ωB97M-V's value. They share the structures and the model of the water, whose errors aren't in that spread.", "in_another_continuum": {"ωB97M-V in C-PCM": 15.4}}], "free_energy's_parts_kJ_per_mol": {"ωB97M-V energy in a vacuum": -1378.2, "ωB97M-V SMD solvation": 1354.4, "B3LYP-D4 nuclear motion, with spin and symmetry": -35.7, "total with no outer waters": -59.5, "ωB97M-V change to the model with outer waters": 28.3, "total with 12 outer waters": -31.2}, "species": [{"species": "[Co(H₂O)₆]²⁺", "spin": "quartet", "spins_tried": ["quartet"], "ωB97M-V_⟨S²⟩": 3.754, "coordination_number": 6, "shape": "octahedral", "bonds_to_the_centre": [{"donor": "H₂O", "B3LYP-D4_lengths_Å": [2.112, 2.113, 2.113, 2.126, 2.126, 2.126], "ωB97M-V_bond_orders": [0.16, 0.16, 0.16, 0.16, 0.16, 0.16]}], "ωB97M-V_charges_e": {"Co": 1.44, "H₂O, on average": 0.09}, "ωB97M-V_spin_on_the_centre": 2.8, "most_positive_proton": {"on": "O", "ωB97M-V_charge_e": 0.436, "B3LYP-D4_bond_length_Å": 0.971}, "ωB97M-V_levels_eV": {"highest filled": -10.672, "lowest empty": 0.311}, "ωB97M-V_dipole_D": 8.37, "ωB97M-V_SMD_solvation_energy_kJ_per_mol": -928.8, "B3LYP-D4_zero_point_energy_kJ_per_mol": 384.8, "B3LYP-D4_symmetric_stretch_of_the_bonds_to_the_centre_cm⁻¹": 346, "symmetry_number": 24, "searched": {"relaxations by the learned potential": 396, "constitutions ranked by DFT": 13, "forms that DFT began to relax": 12}, "other_forms": [{"form": "[Co(H₂O)₅]²⁺", "spin": "quartet", "shape": "trigonal bipyramidal", "donors": {"H₂O": 5}, "free_energy_above_it_with_no_outer_waters_kJ_per_mol": {"ωB97M-V": 27.5, "PBE0-D3(BJ)": 23.6, "r²SCAN-D4": 29.8, "LC-ωPBE-D3(BJ)": 21.7}}], "its_clusters_with_outer_waters": [{"hydrogen_bonds_given_to_the_outer_waters": 12, "hydrogen_bonds_taken_from_them": 6, "ωB97M-V_charge_on_them_e": 0.52, "B3LYP-D4_bonds_to_the_centre_Å": {"H₂O": [2.138, 2.142, 2.143, 2.153, 2.156, 2.156]}, "ωB97M-V_chemical_potential_less_that_with_no_outer_waters_kJ_per_mol": -12.3}, {"hydrogen_bonds_given_to_the_outer_waters": 12, "hydrogen_bonds_taken_from_them": 3, "ωB97M-V_charge_on_them_e": 0.63, "B3LYP-D4_bonds_to_the_centre_Å": {"H₂O": [2.072, 2.134, 2.137, 2.148, 2.15, 2.172]}, "ωB97M-V_chemical_potential_less_that_with_no_outer_waters_kJ_per_mol": -23.4}, {"hydrogen_bonds_given_to_the_outer_waters": 12, "hydrogen_bonds_taken_from_them": 4, "ωB97M-V_charge_on_them_e": 0.59, "B3LYP-D4_bonds_to_the_centre_Å": {"H₂O": [2.073, 2.13, 2.151, 2.156, 2.162, 2.167]}, "ωB97M-V_chemical_potential_less_that_with_no_outer_waters_kJ_per_mol": -14.9}]}, {"species": "C₄H₄O₆²⁻", "spin": "singlet", "the_ligands'_movable_protons_are_on": {"alcohol O": 2}, "most_positive_proton": {"on": "O", "ωB97M-V_charge_e": 0.388, "B3LYP-D4_bond_length_Å": 0.979}, "ωB97M-V_most_negative_donor's_charge_e": -0.76, "ωB97M-V_levels_eV": {"highest filled": -9.441, "lowest empty": 1.04}, "ωB97M-V_dipole_D": 1.06, "ωB97M-V_SMD_solvation_energy_kJ_per_mol": -818.2, "B3LYP-D4_zero_point_energy_kJ_per_mol": 233.3, "symmetry_number": 2, "searched": {"relaxations by the learned potential": 220, "constitutions ranked by DFT": 2, "forms that DFT began to relax": 2}, "its_clusters_with_outer_waters": [{"hydrogen_bonds_given_to_the_outer_waters": 0, "hydrogen_bonds_taken_from_them": 10, "ωB97M-V_charge_on_them_e": -0.6, "ωB97M-V_chemical_potential_less_that_with_no_outer_waters_kJ_per_mol": -13.2}, {"hydrogen_bonds_given_to_the_outer_waters": 0, "hydrogen_bonds_taken_from_them": 9, "ωB97M-V_charge_on_them_e": -0.59, "ωB97M-V_chemical_potential_less_that_with_no_outer_waters_kJ_per_mol": -13.2}, {"hydrogen_bonds_given_to_the_outer_waters": 0, "hydrogen_bonds_taken_from_them": 9, "ωB97M-V_charge_on_them_e": -0.6, "ωB97M-V_chemical_potential_less_that_with_no_outer_waters_kJ_per_mol": -10.6}]}, {"species": "[Co(C₄H₄O₆)(H₂O)₃]", "spin": "quartet", "spins_tried": ["quartet"], "ωB97M-V_⟨S²⟩": 3.755, "coordination_number": 6, "shape": "octahedral", "opposite_each_other": ["H₂O and alcohol OH of C₄H₄O₆", "H₂O and carboxyl O of C₄H₄O₆", "H₂O and carboxyl O of C₄H₄O₆"], "bonds_to_the_centre": [{"donor": "carboxyl O of C₄H₄O₆", "B3LYP-D4_lengths_Å": [2.064, 2.067], "ωB97M-V_bond_orders": [0.19, 0.2]}, {"donor": "alcohol OH of C₄H₄O₆", "B3LYP-D4_lengths_Å": [2.171], "ωB97M-V_bond_orders": [0.13]}, {"donor": "H₂O", "B3LYP-D4_lengths_Å": [2.111, 2.119, 2.17], "ωB97M-V_bond_orders": [0.16, 0.15, 0.14]}], "ωB97M-V_charges_e": {"Co": 1.41, "C₄H₄O₆": -1.67, "H₂O, on average": 0.09}, "ωB97M-V_spin_on_the_centre": 2.79, "the_ligands'_movable_protons_are_on": {"alcohol O, bound to the centre": 1, "alcohol O": 1}, "most_positive_proton": {"on": "O", "ωB97M-V_charge_e": 0.436, "B3LYP-D4_bond_length_Å": 0.971}, "ωB97M-V_levels_eV": {"highest filled": -9.666, "lowest empty": 0.55}, "ωB97M-V_dipole_D": 25.73, "ωB97M-V_SMD_solvation_energy_kJ_per_mol": -300.2, "B3LYP-D4_zero_point_energy_kJ_per_mol": 434.8, "symmetry_number": 1, "searched": {"relaxations by the learned potential": 1056, "constitutions ranked by DFT": 123, "forms that DFT began to relax": 24}, "other_forms": [{"form": "[Co(C₄H₄O₆)(H₂O)₅]", "spin": "quartet", "shape": "octahedral", "donors": {"carboxyl O of C₄H₄O₆": 1, "H₂O": 5}, "the_ligands'_movable_protons_are_on": {"alcohol O": 2}, "free_energy_above_it_with_no_outer_waters_kJ_per_mol": {"ωB97M-V": 9.0, "PBE0-D3(BJ)": 7.2, "r²SCAN-D4": 2.1, "LC-ωPBE-D3(BJ)": 17.7}}, {"form": "[Co(C₄H₄O₆)(H₂O)₄]", "spin": "quartet", "shape": "octahedral", "donors": {"carboxyl O of C₄H₄O₆": 2, "H₂O": 4}, "the_ligands'_movable_protons_are_on": {"alcohol O": 2}, "free_energy_above_it_with_no_outer_waters_kJ_per_mol": {"ωB97M-V": 7.3, "PBE0-D3(BJ)": 8.5, "r²SCAN-D4": 3.2, "LC-ωPBE-D3(BJ)": 15.5}}], "B3LYP-D4_harmonic_wavenumbers_cm⁻¹": "52 61 64 81 89 109 113 119 137 142 144 171 182 190 221 240 271 302 306 313 330 367 375 393 400 405 425 444 510 535 546 556 558 562 637 725 770 861 870 966 1048 1065 1121 1200 1230 1307 1324 1346 1378 1418 1450 1573 1578 1582 1621 1647 3010 3115 3633 3751 3752 3753 3758 3826 3830 3830", "B3LYP-D4_atoms_Å": "Co 0.000 0.000 0.000; O 1.354 0.278 1.537; C 1.244 1.390 2.162; O 2.063 1.838 2.979; C -0.007 2.228 1.822; O -1.044 1.386 1.305; C 0.266 3.305 0.751; O 0.970 4.381 1.326; C 0.992 2.802 -0.517; O 0.647 1.679 -1.010; O 1.850 3.561 -1.005; H -0.358 2.740 2.729; H -0.733 3.638 0.406; O 1.220 -1.239 -1.212; O -1.692 -0.231 -1.241; O -0.615 -1.829 0.993; H -1.469 0.910 2.037; H 1.629 4.649 0.655; H 0.983 -2.180 -1.221; H 1.286 -0.976 -2.145; H -2.138 -1.094 -1.256; H -2.396 0.430 -1.145; H -1.577 -1.958 1.024; H -0.328 -1.851 1.920", "forms_compared_with_outer_waters": {"about": "Each is from its own search, and as DFT left it. Their free energies are by ωB97M-V and the learned potential's vibrations, and are unsure by about 10 kJ/mol. ", "forms": [{"form": "[Co(C₄H₄O₆)(H₂O)₃]", "spin": "quartet", "shape": "octahedral", "donors": {"carboxyl O of C₄H₄O₆": 2, "alcohol OH of C₄H₄O₆": 1, "H₂O": 3}, "the_ligands'_movable_protons_are_on": {"alcohol O, bound to the centre": 1, "alcohol O": 1}, "free_energy_kJ_per_mol": 0}, {"form": "[Co(C₄H₄O₆)(H₂O)₅]", "spin": "quartet", "shape": "octahedral", "donors": {"carboxyl O of C₄H₄O₆": 1, "H₂O": 5}, "the_ligands'_movable_protons_are_on": {"alcohol O": 2}, "free_energy_kJ_per_mol": 8}]}, "its_clusters_with_outer_waters": [{"hydrogen_bonds_given_to_the_outer_waters": 6, "hydrogen_bonds_taken_from_them": 6, "ωB97M-V_charge_on_them_e": 0.1, "B3LYP-D4_bonds_to_the_centre_Å": {"carboxyl O of C₄H₄O₆": [2.093, 2.134], "alcohol OH of C₄H₄O₆": [2.135], "H₂O": [2.088, 2.11, 2.191]}, "ωB97M-V_chemical_potential_less_that_with_no_outer_waters_kJ_per_mol": -28.1}], "the_first_cluster's_B3LYP-D4_atoms_Å": "Co 0.000 0.000 0.000; O 1.692 0.618 1.145; C 1.523 1.685 1.820; O 2.355 2.162 2.622; C 0.180 2.405 1.598; O -0.832 1.451 1.326; C 0.222 3.401 0.423; O 1.049 4.495 0.764; C 0.653 2.806 -0.931; O 0.236 1.656 -1.258; O 1.366 3.539 -1.655; H -0.073 2.973 2.503; H -0.822 3.736 0.279; O 0.906 -1.181 -1.464; O -1.990 -0.540 -0.450; O 0.066 -1.849 1.174; H -1.198 1.102 2.198; H 1.478 4.787 -0.064; H 0.509 -2.080 -1.506; H 0.930 -0.819 -2.390; H -2.087 -1.494 -0.595; H -2.636 -0.314 0.275; H -0.321 -1.828 2.085; H 1.023 -2.028 1.327; O 2.758 -1.783 1.761; H 2.635 -0.830 1.532; H 3.519 -2.096 1.250; O 1.295 3.851 4.598; H 0.980 4.645 4.108; H 1.717 3.296 3.904; O -3.705 0.104 1.536; H -4.303 -0.621 1.774; H -3.188 0.291 2.350; O -1.846 0.621 3.569; H -1.400 -0.236 3.780; H -1.540 1.281 4.243; O -0.617 -1.773 3.815; H 0.331 -1.788 4.133; H -1.060 -2.523 4.239; O 1.988 -1.787 4.437; H 2.302 -0.887 4.696; H 2.351 -1.904 3.532; O -0.929 2.449 5.371; H -0.133 2.968 5.080; H -1.598 3.115 5.589; O 0.992 -0.176 -3.963; H 1.412 0.723 -3.983; H 1.527 -0.718 -4.562; O 2.140 2.308 -3.966; H 1.827 2.858 -4.700; H 1.842 2.779 -3.144; O 0.382 5.956 3.013; H 0.624 5.536 2.156; H 0.916 6.763 3.059; O 2.896 0.761 4.981; H 2.792 1.228 4.123; H 3.851 0.758 5.148; O -0.346 -3.603 -0.923; H -0.379 -3.123 -0.064; H -1.267 -3.653 -1.222"}], "run_times": ["a search by a learned potential (OrbMol-v2, with a cheap continuum), with single points by B3LYP-D4 in C-PCM water in PySCF, 3 runs (3 to 22 atoms): 18 to 286 s each on 8 vCPUs (AMD EPYC).", "relaxation of the likeliest forms by B3LYP-D4 in C-PCM water, in PySCF, 3 runs (14 to 22 atoms): 79 to 1,046 s each on 8 vCPUs (AMD EPYC, Intel Xeon).", "a search by a learned potential (OrbMol-v2, with a cheap continuum), with single points and forces by B3LYP-D4 in C-PCM water in PySCF (22 atoms): 264 s on 8 vCPUs (AMD EPYC).", "relaxation of the likeliest forms by B3LYP-D4 in C-PCM water, in PySCF (3 atoms): 17 s on 4 vCPUs (AMD EPYC).", "vibrations by B3LYP-D4 in C-PCM water, in PySCF (3 atoms): 5 s on 4 vCPUs (AMD EPYC).", "def2-TZVPD single points in PySCF, in four functionals in SMD water, and in ωB97M-V also in C-PCM and a vacuum, 6 runs (3 to 19 atoms): 11 to 529 s each on 4 vCPUs (AMD EPYC).", "vibrations by B3LYP-D4 in C-PCM water, in PySCF, 4 runs (14 to 24 atoms): 124 to 1,467 s each on 16 vCPUs (AMD EPYC, Intel Xeon).", "a search of outer waters by a learned potential (OrbMol-v2, with a cheap continuum), 8 runs (50 to 66 atoms): 927 to 2,082 s each on 32 vCPUs (AMD EPYC).", "relaxation with outer waters by B3LYP-D4 in C-PCM water, in PySCF, 6 runs (50 to 55 atoms): 909 to 1,806 s each on 16 vCPUs (AMD EPYC, Intel Xeon).", "vibrations with outer waters by B3LYP-D4 in C-PCM water, in PySCF, 20 runs (50 to 60 atoms): 1,319 to 2,471 s each on 32 vCPUs (AMD EPYC, Intel Xeon).", "def2-TZVPD single points in PySCF, in three functionals in SMD water, 6 runs (50 to 55 atoms): 1,059 to 1,709 s each on 16 vCPUs (AMD EPYC, Intel Xeon).", "a search by a learned potential (OrbMol-v2, with a cheap continuum), with single points by B3LYP-D4 in C-PCM water in PySCF, 3 runs (14 to 30 atoms): 129 to 1,476 s each on 16 vCPUs (AMD EPYC).", "relaxation of the likeliest forms by B3LYP-D4 in C-PCM water, in PySCF, 3 runs (27 to 30 atoms): 2,463 to 3,646 s each on 16 vCPUs (AMD EPYC, Intel Xeon).", "a search by a learned potential (OrbMol-v2, with a cheap continuum), with single points and forces by B3LYP-D4 in C-PCM water in PySCF, 2 runs (30 atoms): 1,702 to 2,000 s each on 16 vCPUs (AMD EPYC).", "def2-TZVPD single points in PySCF, in four functionals in SMD water, and in ωB97M-V also in C-PCM and a vacuum, 9 runs (24 to 30 atoms): 757 to 1,714 s each on 8 vCPUs (AMD EPYC, Intel Xeon).", "vibrations by B3LYP-D4 in C-PCM water, in PySCF, 2 runs (27 to 30 atoms): 971 to 1,350 s each on 32 vCPUs (AMD EPYC).", "relaxation with outer waters by B3LYP-D4 in C-PCM water, in PySCF, 2 runs (60 to 66 atoms): 1,615 to 1,961 s each on 32 vCPUs (AMD EPYC).", "def2-TZVPD single points in PySCF, in three functionals in SMD water, 2 runs (60 to 66 atoms): 1,697 to 2,139 s each on 32 vCPUs (AMD EPYC, Intel Xeon)."]}